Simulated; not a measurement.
{"formula": "UOICl", "space_group": "R3m", "property": "effective masses", "method": {"name": "r²SCAN+rVV10 without spin–orbit coupling or phonons, as the bare bands' conductivity masses, averaged over each edge's carriers at 300 K", "program": "The DFT code and BoltzTraP2 26.3.1"}, "notes": ["A carrier's mass is the harmonic mean over directions.", "The distance to the next band is the least at one k-point, among the states within 0.1 eV of the edge.", "The masses are averaged over magnetic domains.", "A density-of-states mass is that of one band with both spins which would hold as many carriers.", "The moments are held in their order, which a real crystal may have lost at 300 K. Another order, even of nearly the same energy, can halve or double a heavy mass.", "Values are capped at 50 mₑ. A heavier mass is only rough, and the interpolation's noise can make it far too light.", "The calculated cell is nearly 2 copies of a smaller one. That folds the bands, so the next band can be the same one, brought from another wavevector.", "In reality an actinide's 5f bands are much changed by spin–orbit coupling and by correlation, which are left out, so the figures for any edge that is made of them are only a rough guide.", "The remaining notes are on the crystal's structure and ground state.", "A partly filled 5f shell has several states in r²SCAN, and a calculation can end in one that is up to 0.1 eV per atom above the lowest, with another gap and another ranking of the magnetic orders.", "The ground state's moments on uranium are the spins alone, without the orbital moments that spin–orbit coupling brings. The real moments on uranium, and their order, may be quite different, or they may vanish.", "r²SCAN puts the filled 5f levels of uranium too high and the empty ones too low, so the real gap may be much wider than r²SCAN's, as it was by 1.5 to 2 eV in our tests of three dioxides.", "The ground state's two gaps alone don't show whether spin–orbit coupling has inverted the bands.", "With spin–orbit coupling a gap in r²SCAN+rVV10 is usually too narrow, unless the bands are inverted, so it needn't be nearer the real one than the gap without.", "r²SCAN+rVV10 can choose the wrong magnetic order, or give one to a crystal that really has none."], "caution": "Some of these results are doubtful; see the notes after them.", "structure": {"cell": {"a": 3.928, "c": 22.156}, "sites": [["U", "3a", 0, 0, 0], ["O", "3a", 0, 0, 0.3338], ["I", "3a", 0, 0, 0.772], ["Cl", "3a", 0, 0, 0.5832]], "relaxed_in": "r²SCAN+rVV10", "starting_structure": "a calculated one from the Alexandria database"}, "values": {"electron_mass_mₑ": 4.7, "electron_masses_by_direction_mₑ": {"in the ab plane": 3.2, "along c": "over 50"}, "electron_density_of_states_mass_mₑ": 5.2, "effective_density_of_conduction_states_at_300_K_per_cm3": 3e+20, "distance_to_the_next_conduction_band_of_its_spin_eV": 0.07, "distance_to_the_conduction_bottom_of_the_other_spin_eV": 0.86, "hole_mass_mₑ": 7.4, "hole_masses_by_direction_mₑ": {"in the ab plane": 5.7, "along c": 19}, "hole_density_of_states_mass_mₑ": 3.3, "effective_density_of_valence_states_at_300_K_per_cm3": 1.5e+20, "distance_to_the_next_valence_band_of_its_spin_eV": 0.03, "distance_to_the_valence_top_of_the_other_spin_eV": 0.47}, "ground_state": {"method": "r²SCAN+rVV10", "program": "dft", "energy_above_hull_meV_per_atom": 35, "magnetic_order": "ferromagnetic", "kind_of_order_is_decided_in_this_method": false}, "notes_on_the_results": {"notes": ["Spin–orbit coupling, which is left out, takes much of r²SCAN+rVV10's gap, so the real masses may be far from these, and even several times lighter.", "Electrons: 3.23 mₑ in the ab plane and 59 along c, with a harmonic mean of 4.71. Their density-of-states mass, that of one band with both spins which would hold as many carriers as all their valleys do, is 5.21 mₑ. At the edge's own wavevector, the next band of its spin lies 0.23 eV higher. Among the states within 0.1 eV of the edge, that vertical distance falls to about 0.07 eV. The other spin's edge lies about 0.86 eV higher.", "The gap of these bands, 0.48 eV, is well under HSE06's, 1.95, so their edges may be other states than the real ones, or have other shapes.", "The remaining notes are on the crystal's structure and ground state.", "The magnetic order is undecided, since an order that lay near or below parallel spins in rougher runs has no final run on this structure.", "A distortion to a lower symmetry strains the crystal by up to 1.2% and shifts atoms by up to 0.08 Å, which is averaged out in the structure that is given."], "on_the_method": {"known_error": "We have no test on magnets or on bands as narrow as its electrons' and holes', whose masses depend strongly on the functional, and whose real carriers often hop as small polarons."}}, "run_times": {"this_property": ["r²SCAN+rVV10 single point with band energies, 4 runs (8 atoms, 200 k-points, spin-polarised): from 36 s (bands at 80 k-points) to 74 s (bands at 320 k-points) on 16 vCPUs (Intel Xeon), summing to 3.7 min.", "BoltzTraP2, band interpolation and Boltzmann transport (8 atoms, 9 bands, 337 irreducible k-points): 6 s on 4 vCPUs (Intel Xeon).", "Together these used 60 vCPU-minutes."]}}